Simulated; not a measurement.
{"formula": "ScZrAl", "space_group": "P4/nmm", "property": "Bader charges", "method": {"name": "r²SCAN, with Bader's analysis of the density", "program": "our DFT code", "known_error": "In our tests on over 100 crystals, our DFT code's and VASP's mean charges of an element differed by 0.01 e in the median, and by about 0.3 e at most, in perchlorates, where our DFT code's match a calculation with all the electrons."}, "notes": ["A Bader charge is not an oxidation state: in a salt it's usually smaller, and in an alloy it also counts how the atoms share the space.", "Our own script averages the atoms' charges, and gives any maximum of the density on a bond between two like atoms of a non-metal or metalloid to those atoms.", "Electrons between the atoms, as in an electride, count as an atom's unless the density has a maximum there."], "caution": "Some of these results are doubtful; see the notes after them.", "values": {"mean_charges_e": {"Sc": null, "Zr": 0.47, "Al": -1.25}, "mean_basin_volumes_Å3": {"Sc": 16.2, "Zr": 20.1, "Al": 25.3}, "electrons_outside_the_atoms_per_formula_unit": null}, "structure": {"origin_choice": 2, "cell": {"a": 3.119, "c": 12.948}, "sites": [["Sc", "2c", 0.25, 0.25, 0.0977], ["Zr", "2c", 0.25, 0.25, 0.4087], ["Al", "2c", 0.25, 0.25, 0.748]], "relaxed_in": "r²SCAN", "starting_structure": "a calculated one from the Alexandria database"}, "ground_state": {"method": "r²SCAN", "program": "our DFT code", "energy_above_hull_meV_per_atom": 82, "magnetic_order": "ferromagnetic", "kind_of_order_is_decided_in_this_method": false}, "notes_on_the_results": {"notes": ["The density has maxima away from the nuclei, whose 0.17 electrons per formula unit belong to no atom.", "Some are so faint that a small change of the density could remove them. Sc has +0.95 e with them and about +0.78 without, so its charge is not settled.", "The basins leave out 2% of the cell, where the density is under 0.001 electrons per bohr³ or belongs to no atom.", "The remaining notes are on the crystal's structure and ground state.", "The magnetic order is undecided, since the lowest states are too close to rank with confidence. DFT often gives a metal weak moments that the real one lacks, so this one's may not be real."]}, "run_times": {"this_property": ["Our DFT code, r²SCAN single point with Bader charges (6 atoms, 676 k-points, spin-polarised): 74 s on 4 vCPUs (Intel Xeon)."]}}